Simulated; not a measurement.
{"formula": "V6W5Al", "space_group": "Cmmm", "property": "electric field gradients and quadrupole couplings", "method": {"name": "r²SCAN", "program": "dft", "known_error": "In our tests on 74 crystals, 83 quadrupole couplings of various elements lay typically 10% from the measured ones, and within 25% four times in five, though small ones can be far off."}, "notes": ["The gradients are for atoms at rest. Vzz is the tensor's principal value of largest size. A coupling is the size of eQVzz/h, for the isotope's tabulated quadrupole moment Q (Stone, IAEA, INDC(NDS)-0833, 2021). A site's number counts its element's sites in the structure's order.", "Spin–orbit coupling is left out, which can move the gradients at and beside W. In our tests it moved some heavy elements' by next to nothing, and Bi's in Bi₂Se₃ by over half.", "We haven't compared a gradient at W1, W2 and W3 with measurement, so the known error doesn't cover it."], "caution": "Some of these results are doubtful; see the notes after them.", "values": {"sites": {"V1": {"Vzz_1e21_V_per_m2": 2.72, "asymmetry": 0.48, "isotope": "51V", "quadrupole_coupling_size_MHz": 3.42, "highest_NQR_line_MHz": 0.715}, "V2": {"Vzz_1e21_V_per_m2": 1.61, "asymmetry": 0.84, "isotope": "51V", "quadrupole_coupling_size_MHz": 2.02, "highest_NQR_line_MHz": 0.401}, "W1": {"Vzz_1e21_V_per_m2": 18.8, "asymmetry": 0.25}, "W2": {"Vzz_1e21_V_per_m2": 2.8, "asymmetry": 0.17}, "W3": {"Vzz_1e21_V_per_m2": -6.53, "asymmetry": 0.19}, "Al": {"Vzz_1e21_V_per_m2": -0.13, "asymmetry": 0.97, "Vzz_axis": "along b", "isotope": "27Al", "quadrupole_coupling_size_MHz": 0.472, "highest_NQR_line_MHz": 0.126}}}, "structure": {"cell": {"a": 4.326, "b": 13.058, "c": 6.122}, "sites": [["V", "4k", 0, 0, 0.2419], ["V", "8n", 0, 0.3317, 0.2495], ["W", "2b", 0.5, 0, 0], ["W", "4i", 0, 0.1661, 0], ["W", "4j", 0, 0.163, 0.5], ["Al", "2c", 0.5, 0, 0.5]], "relaxed_in": "r²SCAN", "starting_structure": "a calculated one from the Alexandria database"}, "ground_state": {"method": "r²SCAN", "program": "dft", "energy_above_hull_meV_per_atom": 50, "magnetic_order": "none"}, "notes_on_the_results": {"notes": ["At Al, a coarser mesh of k-points changes the gradient by 6%.", "By Löwdin's projections, Al's p orbital along the axis of Vzz holds 0.92 electrons, and the two across it 0.92 each on average. These counts move charge from anions to cations, so they compare only between sites with like neighbours, and to about 0.03 electron. In our tests an imbalance of under 0.2 electron followed the gradient poorly.", "At V1, V2, W1, W2 and W3, a coarser mesh of k-points may change the gradient by up to a quarter, or by 0.04 × 10²¹ V/m² where it is small.", "Where the asymmetry is near 1, Vzz's sign and axis say little.", "The remaining notes are on the crystal's structure and ground state.", "Another structure of this formula, one built by analogy with a form of V₆Cr₅Al, in space group Immm, lies 12 meV per atom below the crystal."]}, "run_times": {"this_property": ["r²SCAN single point with electric field gradients, 2 runs (12 atoms): 9 s (540 k-points) and 13 s (1,050 k-points) on 16 vCPUs.", "r²SCAN single point (12 atoms, 540 k-points): 15 s on 16 vCPUs (Intel Xeon).", "Together these used 9.9 vCPU-minutes."]}}